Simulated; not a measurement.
{"formula": "Sr3NiInO6", "space_group": "P2_1/c", "property": "band gap", "method": {"name": "HSE06, without phonons or spin–orbit coupling", "program": "dft", "known_error": "In our tests on 44 magnetic insulators of 3d metals, HSE06 missed the measured gap, mostly an edge of absorption, by 0.7 eV on average, and was usually too wide."}, "notes": ["The least direct gap is taken within one spin.", "HSE06's band edges were sought on its k-mesh, at points where the ground state's bands lie at or near their edges, and where its own levels pointed to a narrower gap. So a place that symmetry doesn't fix is usually taken from those bands, and is only rough.", "HSE06 with spin–orbit coupling isn't set up here for magnets.", "Spin–orbit coupling, which is left out, may change this gap.", "Coordinates of k are in the reciprocal axes of the conventional cell.", "The remaining notes are on the crystal's structure and ground state.", "r²SCAN+U can choose the wrong magnetic order, or give one to a crystal that really has none."], "caution": "The crystal's structure or ground state is in some doubt; see the notes after the results.", "values": {"band_gap_eV": 2.35, "gap_type": "indirect", "valence_top_at": "near k = (0.05, 0, −0.45)", "conduction_bottom_at": "Γ", "least_direct_gap_eV": 2.4, "least_direct_gap_at": "Γ", "band_gap_with_spin_orbit_eV": null, "sizes_of_the_largest_moments_within_atomic_spheres_μB": {"Ni": 0.89}}, "structure": {"cell": {"a": 9.358, "b": 9.65, "c": 6.618, "beta": 93.52}, "sites": [["Sr", "4e", 0.0578, 0.1857, 0.6157], ["Sr", "4e", 0.2555, 0.6291, 0.2596], ["Sr", "4e", 0.4266, 0.1859, 0.8765], ["Ni", "2a", 0, 0, 0], ["Ni", "2d", 0.5, 0, 0.5], ["In", "4e", 0.2482, 0.5022, 0.755], ["O", "4e", 0.0184, 0.0624, 0.2761], ["O", "4e", 0.1341, 0.6698, 0.6018], ["O", "4e", 0.1796, 0.0965, 0.963], ["O", "4e", 0.2999, 0.0996, 0.5401], ["O", "4e", 0.3902, 0.6596, 0.9198], ["O", "4e", 0.4719, 0.0625, 0.2157]], "relaxed_in": "r²SCAN+U (U = 2.4 eV on Ni)", "starting_structure": "a calculated one from the Alexandria database"}, "ground_state": {"method": "r²SCAN+U", "program": "dft", "energy_above_hull_meV_per_atom": 0, "band_gap_eV": 0.9, "magnetic_order": "ferromagnetic", "kind_of_order_is_decided_in_this_method": false}, "notes_on_the_results": {"notes": ["Both edges belong to the majority spin.", "The remaining notes are on the crystal's structure and ground state.", "The magnetic order is undecided, since the lowest states are too close to rank with confidence.", "The gap depends on the order: in r²SCAN+U and on the same k-points, another state, with opposed spins and no net moment, has a gap that is 0.07 eV wider."]}, "run_times": {"this_property": ["HSE06 single point with band energies (44 atoms, 16 k-points, bands at 5 k-points, spin-polarised): 2.1 min on 32 vCPUs (Intel Xeon)."]}}